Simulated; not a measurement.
{"formula": "La3Ir2Ga3", "space_group": "Cmcm", "property": "relaxed structure and formation energy", "method": {"name": "r²SCAN", "program": "dft", "known_error": "On alloys and other crystals with few anions or none in our tests, it missed measured formation enthalpies by 0.05 eV per atom and volumes by 1.5% on average. Its competing phases and elements may have used any of our builds. Put on one zero, their energies agreed within 0.13 meV per atom in nine of ten, but about one magnetic run in fifty ended in another state."}, "notes": ["A learned potential took the relaxation's first steps, and DFT finished it. No distortion of lower symmetry was looked for, except any that an order of spins or orbitals brings, so the crystal may be unstable against one.", "The values with spin–orbit coupling rest on a further run, with no atom moved. All the others leave it out.", "The hull is built from a list of measured and predicted phases of these elements, in the same method. Most of those were relaxed by a learned potential and then loosely by DFT, which in a few left the potential's cell as it was.", "In our tests the cohesive energies of 22 transition metals missed by 0.4 eV per atom on average, and a compound carries its elements' errors in proportion.", "The states at the Fermi level are averaged over about 0.1 eV.", "A label such as La1 counts that element's sites, in the structure's order.", "The formation energy is relative to double hcp La, fcc Ir and α-Ga.", "Our list of phases has no other structure of this formula, so none was compared."], "structure": {"cell": {"a": 4.251, "b": 11.056, "c": 15.682}, "sites": [["La", "4c", 0, 0.1616, 0.25], ["La", "8f", 0, 0.4396, 0.1055], ["Ir", "8f", 0, 0.2752, 0.6126], ["Ga", "4c", 0, 0.8646, 0.25], ["Ga", "8f", 0, 0.1623, 0.0343]], "relaxed_in": "r²SCAN", "before_relaxation": {"source": "a calculated one from the Alexandria database", "space_group": "Cmcm", "cell": {"a": 4.273, "b": 11.005, "c": 15.799}, "sites": [["La", "4c", 0, 0.1601, 0.25], ["La", "8f", 0, 0.4381, 0.1059], ["Ir", "8f", 0, 0.2759, 0.6133], ["Ga", "4c", 0, 0.8652, 0.25], ["Ga", "8f", 0, 0.1579, 0.0339]]}}, "values": {"formation_energy_eV_per_atom": -0.805, "energy_above_hull_meV_per_atom": 35, "cohesive_energy_eV_per_atom": 5.12, "band_gap_eV": 0.0, "states_at_fermi_level_per_eV_per_atom": 0.72, "unenhanced_sommerfeld_coefficient_mJ_per_K2_per_mol_of_atoms": 1.71, "density_g_per_cm3": 9.1, "volume_Å3_per_atom": 23.03, "magnetic_order": "none", "formation_energy_with_spin_orbit_eV_per_atom": -0.801, "band_gap_with_spin_orbit_eV": 0.0, "states_at_fermi_level_with_spin_orbit_per_eV_per_atom": 0.72, "dimensions_of_bonding": 3, "is_polar": false, "nearest_neighbours_Å": {"Ir–Ga": 2.55, "La–Ga": 3.09, "La–Ir": 3.11}, "neighbours": {"La1": "5 Ga (2 at 3.09, 1 at 3.28 and 2 at 3.38 Å), 4 Ir at 3.11 Å and 6 La (2 at 3.82 and 4 at 3.96 Å)", "La2": "3 Ir (1 at 3.15 and 2 at 3.19 Å), 7 Ga (2 at 3.22, 3 at 3.26 and 2 at 3.44 Å) and 4 La (1 at 3.57, 1 at 3.82 and 2 at 3.96 Å) [1 more Ir at 3.87 Å]", "Ir": "4 Ga (2 at 2.55, 1 at 2.62 and 1 at 2.65 Å) and 5 La (2 at 3.11, 1 at 3.15 and 2 at 3.19 Å)", "Ga1": "2 Ir at 2.65 Å (109° apart) and 7 La (2 at 3.09, 4 at 3.22 and 1 at 3.28 Å)", "Ga2": "3 Ir (2 at 2.55 and 1 at 2.62 Å), 2 Ga at 3.07 Å and 6 La (3 at 3.26, 1 at 3.38 and 2 at 3.44 Å)"}, "lowest_mixture_of_other_formulas": [{"formula": "La2Ir2Ga", "space_group": "C2/c", "share_of_atoms": 0.625, "formation_energy_eV_per_atom": -0.852, "structure_is_from": "Alexandria"}, {"formula": "LaGa2", "space_group": "P6/mmm", "share_of_atoms": 0.375, "formation_energy_eV_per_atom": -0.819, "structure_is_from": "the Materials Project"}], "energy_above_that_mixture_meV_per_atom": 35}, "notes_on_the_results": {"notes": ["The relaxed crystal is itself among the listed phases, one from Alexandria.", "No lower state came from starting with parallel or opposed spins."]}, "run_times": {"relaxation_and_ground_state": ["The learned potential PET-MAD, first guess at the structure, which DFT may not use (16 atoms): 17 s on 4 vCPUs (AMD EPYC).", "r²SCAN single point, 9 runs (16 atoms): from 16 s (120 k-points, light settings) to 3.1 min (288 k-points) on 4 vCPUs, summing to 11 min.", "r²SCAN single point, 2 runs (32 atoms, 60 k-points, spin-polarised, light settings): 19 to 27 s each on 16 vCPUs.", "r²SCAN relaxation (16 atoms, 120 k-points, 7 steps): 31 s on 16 vCPUs (Intel Xeon).", "r²SCAN single point with band energies (16 atoms, 180 k-points, bands at 130 k-points): 27 s on 16 vCPUs (AMD EPYC).", "r²SCAN single point with density of states (16 atoms, 54 k-points, 432-point k-mesh for the density of states): 54 s on 4 vCPUs (Intel Xeon 6975P-C).", "r²SCAN+SOC single point with density of states (16 atoms, 54 k-points, 432-point k-mesh for the density of states): 68 s on 16 vCPUs (AMD EPYC).", "Together these used 94 vCPU-minutes."]}}